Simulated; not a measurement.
{"formula": "TiO2", "space_group": "P4_2/mnm", "property": "point defect", "of": {"defect": "S on O's site"}, "method": {"name": "DD-RSH-CAM supercell at one k-point, with the atoms relaxed from where r²SCAN left them after a search in PBEsol, and corrected for its size, with r²SCAN's changes of energy in a larger supercell of 192 atoms", "program": "VASP 6.6.1, with our DFT code for the band gap and the permittivities, and pydefect 0.10.1 for the correction", "known_error": "This sort of defect wasn't checked systematically, but donors' levels deeper than 0.1 eV were 0.4 eV from measured ones on average, and anion vacancies' 0.2 eV; those tests had no larger supercell and no relaxation in the hybrid."}, "notes": ["Charges from +4 to −2 were calculated, in a supercell of 78 atoms whose images lie 9.7 Å apart. There, at one mean-value k-point, away from Γ, VASP relaxed 30 defect structures with PBEsol, and then, with r²SCAN, the best at each charge that the defect held. A relaxation stops, often at its first step in the second functional, once it is predicted to gain under 4 meV more in the first or 8 meV in the second, and that gain is counted. One that runs out of steps may have up to 50 meV left. The size correction (after Kumagai and Oba) uses a static permittivity of over 200.", "No charge more positive than +4 was calculated, though it may reach one, so a level may be missing. An electron that might trap itself beside it wasn't sought. Only the nearest neighbours are listed, so longer bonds may be left out.", "The remaining notes are on the crystal's structure and ground state.", "A real form can lie above another if it is made at high pressure or temperature. DFT can also misrank two forms, as r²SCAN puts rutile above anatase, and hcp Co above bcc.", "The gap in r²SCAN is typically 20 to 30% too narrow, by our tests."], "caution": "Some of these results are doubtful; see the notes after them.", "values": {"host_band_gap_eV": 4.07, "stable_charges": null, "transition_levels": [{"charges": "+4/0", "above_valence_band_eV": null, "below_conduction_band_eV": null}]}, "structure": {"cell": {"a": 4.597, "c": 2.954}, "sites": [["Ti", "2a", 0, 0, 0], ["O", "4f", 0.3046, 0.3046, 0]], "relaxed_in": "r²SCAN", "starting_structure": "a measured one from the Crystallography Open Database"}, "ground_state": {"method": "r²SCAN", "program": "our DFT code", "energy_above_hull_meV_per_atom": 14, "magnetic_order": "none"}, "notes_on_the_results": {"notes": ["VASP then relaxed the perfect cell and five of the defect's structures in DD-RSH-CAM, on the same lattice. The perfect cell's atoms moved by up to 0.01 Å, which gained 0.06 eV, and the defect's structures were given the same moves beforehand. The valence-band top is the perfect cell's highest level, moved by r²SCAN's step from its k-point to the true top. The gap of 4.07 eV is DD-RSH-CAM's by our DFT code on r²SCAN's structure, plus the 0.02 eV by which relaxing widened it at the cell's k-point. DD-RSH-CAM's share of exact exchange falls from 100% at short range to 14% at long range, which is the inverse of the crystal's electronic permittivity, and is half way between at 0.3 Å. Where a band edge is made of d levels whose shell isn't full, DD-RSH-CAM's gap can be far too wide: by 1 to 3 eV in the monoxides from MnO to NiO (Liu et al., 2020, J. Phys.: Condens. Matter 32, 015502). In our tests it is 0.7 eV too wide in TiO₂, whose shell is empty, and in LiCoO₂, whose cobalt has no moment, it is 6.5 eV where HSE06 gives 4.2.", "With r²SCAN, VASP also relaxed the states that are stable or nearly so in a larger supercell, of 192 atoms whose images lie 13.0 Å apart, and corrected them likewise. That changed their energies by +0.33 eV at +4, +0.29 eV at +3, +0.18 eV at +2, +0.05 eV at +1 and +0.01 eV at 0. DD-RSH-CAM wasn't run in that cell, and its energies at those charges are given the same changes.", "As the Fermi level rises through the gap, the defect's charge seems to go from +4 to 0. (+4/0) isn't settled: at a charge of +3, its electron might trap itself in so polar a crystal, and no distortion that would trap it was calculated. Whatever that state's energy, the charges +4 and +2 cross 3.25 eV above the valence-band top and 0.82 eV below the conduction-band bottom. The charge of 0 may not be stable at all, since the state at a charge of +3 may lie lower. No negative state was found to be stable in the gap.", "Counting from the valence-band top, the study from r²SCAN's energies, in HSE06's gap of 3.4 eV, has (+4/0) unsettled at 2.14 eV.", "At a charge of 0, it has 3 Ti at 2.23 to 2.26 Å and 1 O at 2.69 Å, where O had 3 Ti at 1.94 to 1.99 Å and 1 O at 2.52 Å. At a charge of +4, it has 2 O at 1.54 Å, where O had 3 Ti at 1.94 to 1.99 Å, and lies 1.6 Å off the site, and one Ti atom has moved 1.6 Å away from the defect's site.", "The defect's own relaxation in DD-RSH-CAM gained 0.15 eV at +4, 0.09 eV at +3, 0.07 eV at +2, 0.03 eV at +1 and 0.03 eV at 0.", "These further numbers aren't settled. By DD-RSH-CAM's own states, at +4, +3, +2, +1 and 0, (+4/0) lies 1.30 eV below the conduction-band bottom, and (+4/+3) lies 1.02 eV inside the conduction band.", "The remaining notes are on the crystal's structure and ground state.", "The crystal lies 14 meV per atom above another structure of this formula, a measured one (COD 7206075) in space group I4_1/amd."]}, "run_times": {"this_property": ["Our DFT code, r²SCAN DFPT permittivity and Born charges with their ground state (6 atoms, 216 k-points, 216-point k-mesh for the density and further k-points of its own for the field's response): 11 s on 4 vCPUs (AMD EPYC).", "Our DFT code, RPA@r²SCAN dielectric matrix at one q-point with its ground state (6 atoms, 8 k-points, 560 empty bands, 150 eV screening cutoff): 6 s on 4 vCPUs (AMD EPYC).", "Our DFT code, DD-RSH-CAM single point (6 atoms, 200 k-points): 11 s on 16 vCPUs (AMD EPYC).", "Our DFT code, DD-RSH-CAM's screened stand-in single point with band energies (6 atoms, 200 k-points, bands at 3 k-points): 23 s on 16 vCPUs (AMD EPYC).", "Our DFT code, r²SCAN single point (6 atoms, 144 k-points): 5 s on 4 vCPUs (AMD EPYC).", "Our DFT code, HSE06 single point with band energies (6 atoms, 200 k-points, bands at 3 k-points): 17 s on 16 vCPUs (AMD EPYC).", "Our DFT code, r²SCAN single point with band energies (6 atoms, 490 k-points, bands at 4 k-points): 9 s on 4 vCPUs (Intel Xeon).", "Our DFT code, r²SCAN DFPT Γ-point phonons, permittivity and Born charges with their ground state (6 atoms, 216 k-points, 216-point k-mesh for the density and further k-points of its own for the field's response): 23 s on 4 vCPUs (AMD EPYC).", "Our DFT code, r²SCAN DFPT Γ-point phonons with their ground state (6 atoms, 882 k-points): 14 s on 16 vCPUs (AMD EPYC).", "pydefect, finite-size charge corrections, 41 runs: 2 to 4 s each on 4 vCPUs, summing to 95 s.", "Its runs, timed or not, include those on the perfect crystal, and the semilocal search for the defect's structures."]}}